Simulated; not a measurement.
{"formula": "Y2Ir3ZnGa4", "space_group": "P-4m2", "property": "Bader charges", "method": {"name": "r²SCAN, with Bader's analysis of the density", "program": "our DFT code", "known_error": "In our tests on over 100 crystals, our DFT code's and VASP's mean charges of an element differed by 0.01 e in the median, and by about 0.3 e at most, in perchlorates, where our DFT code's match a calculation with all the electrons."}, "notes": ["Sites are numbered by element in the order of the structure's list, and are given only where an element's atoms differ by 0.05 e or more.", "A Bader charge is not an oxidation state: in a salt it's usually smaller, and in an alloy it also counts how the atoms share the space.", "Our own script averages the atoms' charges, and gives any maximum of the density on a bond between two like atoms of a non-metal or metalloid to those atoms.", "Electrons between the atoms, as in an electride, count as an atom's unless the density has a maximum there.", "The values leave out spin–orbit coupling."], "values": {"mean_charges_e": {"Y": 1.81, "Ir": -1.59, "Zn": 0.15, "Ga": 0.25}, "charges_of_unlike_sites_e": {"Ir1": -1.31, "Ir2": -1.74, "Ga1": 0.49, "Ga2": 0.49, "Ga3": 0.01}, "mean_basin_volumes_Å3": {"Y": 15.3, "Ir": 25.1, "Zn": 14.3, "Ga": 14.6}}, "structure": {"cell": {"a": 4.013, "c": 11.086}, "sites": [["Y", "2g", 0, 0.5, 0.2565], ["Ir", "1a", 0, 0, 0], ["Ir", "2g", 0, 0.5, 0.6391], ["Zn", "1b", 0.5, 0.5, 0], ["Ga", "1c", 0.5, 0.5, 0.5], ["Ga", "1d", 0, 0, 0.5], ["Ga", "2g", 0, 0.5, 0.8636]], "relaxed_in": "r²SCAN", "starting_structure": "a calculated one from the Alexandria database"}, "ground_state": {"method": "r²SCAN", "program": "our DFT code", "energy_above_hull_meV_per_atom": 80, "magnetic_order": "none"}, "run_times": {"this_property": ["Our DFT code, r²SCAN single point with Bader charges (10 atoms, 486 k-points): 47 s on 4 vCPUs (AMD EPYC)."]}}